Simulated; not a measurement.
{"formula": "CaLa2Ga2", "space_group": "P4/mbm", "property": "a calculation that gave no result", "of": {"calculation": "magnetocrystalline anisotropy", "settings": {"functional": "r2SCAN", "self-consistent": false}}, "method": {"name": "magnetocrystalline anisotropy, for the crystal as relaxed in r²SCAN", "program": "dft"}, "notes": ["The remaining notes are on the crystal's structure and ground state.", "r²SCAN can give a metal moments that are too large, or that the real one lacks, and can choose the wrong order."], "caution": "The crystal's structure or ground state is in some doubt; see the notes after the results.", "structure": {"cell": {"a": 8.153, "c": 4.476}, "sites": [["Ca", "2a", 0, 0, 0], ["La", "4h", 0.1725, 0.6725, 0.5], ["Ga", "4g", 0.3845, 0.8845, 0]], "relaxed_in": "r²SCAN", "starting_structure": "a calculated one from the Alexandria database"}, "ground_state": {"method": "r²SCAN", "program": "dft", "energy_above_hull_meV_per_atom": 41, "magnetic_order": "ferromagnetic", "kind_of_order_is_decided_in_this_method": false}, "notes_on_the_results": {"notes": ["The anisotropy is not settled, since the spins' response to spin–orbit coupling could not be solved.", "The remaining notes are on the crystal's structure and ground state.", "The magnetic order is undecided, since a rougher run with opposed spins, which are slight within the atomic spheres, ended near or below parallel spins and wasn't followed up."]}, "run_times": {"this_calculation": ["r²SCAN single point with force-theorem magnetic anisotropy, stopped by an error (10 atoms, 225 k-points, spin-polarised): 45 s on 16 vCPUs (AMD EPYC)."]}}